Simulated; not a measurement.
{"formula": "Ti2Sn3", "space_group": "Cmce", "property": "core-level shift in X-ray photoemission", "of": {"line": "Ti 2p", "reference": "titanium, in space group 194"}, "method": {"name": "r²SCAN without spin–orbit coupling, with a core electron lifted to the Fermi level on one atom in a supercell of 80 atoms, and the valence electrons relaxed (ΔSCF). Our own script subtracts the reference crystal's result", "program": "VASP 6.6.1", "known_error": "In our tests on 43 lines of metals it missed the measured shifts by 0.3 eV on average, and Pd's and Pt's in intermetallics were about 0.6 too high."}, "notes": ["The sites of Ti are numbered as the structure lists them, and a value without a site is the mean over its atoms.", "A positive shift is a higher binding energy than the reference's. The initial-state part is from the level's depth in the ground state, and the screening part is positive where the hole is screened less well than in the reference. Satellites, vibrations and surfaces are left out.", "The level's depth is from the crystal's own cell, and the screening part from two runs of the supercell with the same settings, with the hole and without. There the hole's atom is a species of its own, and the others may have softer PAW files.", "The reference was calculated at its measured structure."], "values": {"binding_energy_from_the_fermi_level_eV": 453.82, "binding_energy_shift_eV": 0.02, "initial_state_part_eV": 0.07, "screening_part_eV": -0.06, "binding_energy_from_the_fermi_level_by_site_eV": {"Ti1": 453.73, "Ti2": 453.9}, "binding_energy_shift_by_site_eV": {"Ti1": -0.07, "Ti2": 0.1}, "initial_state_part_by_site_eV": {"Ti1": -0.02, "Ti2": 0.16}, "screening_part_by_site_eV": {"Ti1": -0.05, "Ti2": -0.06}, "counted_from": "the Fermi level", "reference_counted_from": "the Fermi level"}, "structure": {"cell": {"a": 5.967, "b": 19.99, "c": 7.022}, "sites": [["Ti", "8e", 0.25, 0.1631, 0.25], ["Ti", "8f", 0, 0.0807, 0.5472], ["Sn", "8e", 0.25, 0.0202, 0.25], ["Sn", "8f", 0, 0.1213, 0.9263], ["Sn", "8f", 0, 0.2244, 0.5713]], "relaxed_in": "r²SCAN", "starting_structure": "a measured one from the Crystallography Open Database"}, "ground_state": {"method": "r²SCAN", "program": "our DFT code", "energy_above_hull_meV_per_atom": 0, "magnetic_order": "none"}, "run_times": {"this_property": ["VASP, r²SCAN ground state with its core levels, 2 runs: 37 s (2 atoms, 6,776 k-points) and 19 min (20 atoms, 216 k-points) on 16 vCPUs.", "VASP, r²SCAN ΔSCF core-level binding energy from a ground state and a core-hole run, 3 runs: from 8.3 min (36 atoms, 4×4×4 k-mesh) to 43 min (80 atoms, 16 k-points) on 16 vCPUs, summing to 89 min.", "Together these used 29 vCPU-hours.", "Its runs, timed or not, include those on its reference."]}}